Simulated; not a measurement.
{"material": "amorphous Fe₈₁B₁₁Co₈", "nominal_atomic_percent": {"B": 11.0, "Co": 8.0, "Fe": 81.0}, "how_its_cells_were_made": "The learned potential PET-OMat-S 1.0 cooled 4 melts of about 100 atoms (starting temperature 2700 to 2800 K) at 73 to 230 K/ps, with its pressure corrected to DFT's, to 45% of their starting temperature, and then to 300 K in a few ps. VASP, in r²SCAN at one k-point, with collinear spin from a ferromagnetic start, then relaxed each glass's atoms and volume at 0 K. So fast a quench leaves more disorder than a real glass has, and the composition may really crystallise or unmix.", "cell": "Number 3 of 4. One cell's values scatter about the glass's.", "atoms_in_the_cell": {"B": 12, "Co": 8, "Fe": 83}, "structure": {"method": "A learned potential's quench, relaxed in r²SCAN by VASP.", "cubic_cell_side_angstrom": 10.489, "positions_angstrom": {"B": [[5.8, 8.42, 5.18], [7.27, 9.82, 8.65], [6.24, 0.79, 3.84], [1.91, 1.36, 8.19], [6.26, 3.79, 2.02], [4.75, 0.71, 9.84], [0.19, 10.26, 1.12], [0.68, 4.95, 9.81], [9.7, 1.64, 5.96], [7.24, 3.23, 8.57], [3.42, 2.41, 1.72], [6.19, 7.61, 0.18]], "Co": [[10.24, 2.04, 1.41], [8.9, 2.32, 9.59], [0.71, 9.68, 3.04], [4.26, 1.27, 3.2], [7.53, 4.12, 5.43], [2.7, 4.6, 9.66], [3.35, 6.38, 1.27], [4.91, 8.22, 1.69]], "Fe": [[9.69, 4.21, 0.7], [8.21, 8.4, 9.98], [4.26, 3.99, 3.15], [6.51, 5.15, 3.66], [6.69, 1.38, 9.37], [9.0, 0.06, 2.52], [5.39, 2.05, 0.95], [2.05, 8.79, 0.96], [3.11, 2.1, 10.07], [10.09, 3.61, 5.16], [4.99, 7.2, 6.72], [7.49, 9.75, 4.41], [5.16, 9.74, 7.9], [7.49, 8.5, 1.68], [6.07, 9.7, 10.34], [2.51, 5.57, 3.31], [3.07, 0.4, 6.65], [6.54, 0.2, 1.96], [8.46, 7.02, 7.95], [4.11, 8.18, 9.9], [0.29, 4.53, 3.0], [7.74, 0.73, 7.08], [4.37, 4.19, 0.79], [9.79, 10.17, 5.35], [7.19, 8.91, 6.62], [9.23, 9.31, 7.94], [8.69, 3.0, 7.14], [0.47, 8.99, 9.6], [6.72, 5.12, 7.83], [3.77, 8.93, 5.47], [2.94, 3.15, 7.56], [9.24, 8.31, 3.53], [4.55, 1.51, 7.98], [6.14, 2.72, 6.68], [9.24, 5.34, 6.63], [0.95, 6.02, 1.09], [8.85, 0.1, 10.38], [0.6, 5.99, 5.21], [3.56, 5.57, 7.72], [8.73, 6.18, 1.9], [4.9, 4.74, 5.7], [5.06, 3.62, 8.92], [1.79, 3.67, 1.13], [2.09, 2.75, 3.49], [0.62, 7.34, 7.43], [1.27, 1.98, 6.13], [2.88, 8.41, 3.22], [5.12, 9.51, 3.55], [9.99, 8.32, 1.23], [7.85, 2.1, 1.35], [6.11, 2.78, 3.92], [6.98, 3.96, 0.05], [10.13, 1.05, 7.94], [1.13, 9.87, 7.35], [0.77, 3.0, 9.09], [2.97, 10.21, 9.19], [9.29, 7.79, 5.81], [10.47, 1.62, 3.82], [0.94, 0.84, 10.04], [5.48, 0.43, 5.67], [2.43, 0.31, 4.35], [2.05, 6.86, 9.52], [2.95, 8.22, 7.64], [8.91, 5.79, 4.23], [7.01, 7.49, 3.68], [7.03, 6.5, 5.82], [3.9, 2.37, 5.35], [7.62, 6.17, 10.16], [8.02, 1.7, 4.75], [3.97, 10.42, 1.17], [9.15, 4.6, 8.91], [8.43, 3.72, 2.97], [5.97, 5.99, 1.58], [1.91, 0.9, 1.84], [6.3, 7.73, 8.59], [0.75, 7.14, 3.13], [1.22, 8.55, 5.23], [10.04, 6.68, 9.72], [2.84, 6.65, 5.6], [1.05, 4.97, 7.63], [4.7, 6.82, 3.93], [2.3, 4.24, 5.42], [5.03, 5.94, 9.71]]}}, "density": {"method": "The volume that VASP's r²SCAN gave after the learned potential's quench.", "known_error": "Against 31 measured amorphous metals it was 3% high on average, and its root-mean-square error in a change was 9%.", "g_per_cm3": 7.53}}